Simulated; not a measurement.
{"formula": "ErAgSi", "space_group": "P-62m", "property": "Seebeck coefficient against doping and temperature", "of": {"carriers": "holes"}, "method": {"name": "Boltzmann equation at a constant relaxation time, on r²SCAN's bands with spin–orbit coupling", "program": "VASP 6.6.1 and BoltzTraP2 26.3.1", "known_error": "In our tests on six undoped semimetals at 300 K, it had the wrong sign in four, and missed the measured coefficients by 9 to 177 μV/K. In later tests with our DFT code on ScAs and WSi₂, whose bands overlap by over 1 eV, it had the right signs, and missed their small coefficients by up to 7 μV/K. Our only test on a doped crystal whose bands overlap by over 0.1 eV in r²SCAN was Cu₃SbSe₄, which is really a semiconductor, and there it missed measured coefficients by up to 340 μV/K."}, "notes": ["The bands are VASP's, with its own PAW files, since our DFT code can't give spin–orbit coupling with the PAW files that we made to hold 4f in the core. So their gap without the coupling can differ from the ground state's.", "BoltzTraP2 interpolated the bands from 532 k-points that symmetry leaves distinct, and misses further points near the edges by about 1 meV.", "Each mass is that of one parabolic band with as many holes and the same conductivity or Seebeck coefficient. Those are of the holes alone, and count the undoped crystal's own among them.", "The values without an axis are for grains of all orientations side by side.", "While one sign of carrier conducts, the coefficient depends on how the relaxation time changes with energy, and not on its length. The second set of values has scattering in proportion to the density of states, which in doped crystals missed measurements by more, nearly always falling short, and sometimes had the wrong sign. Among undoped semimetals it had the measured sign in CoSi, NbP, NbAs, TaAs and ScAs, but on r²SCAN's bands not in Fe₂VAl.", "Doping only moves the Fermi level in the static crystal's bands, which is crude at 10²¹ per cm³. Phonon drag and polarons are left out, and whether the crystal can be so doped or so heated isn't calculated.", "The remaining notes are on the crystal's structure and ground state.", "Er is calculated as trivalent, with its 4f electrons held in the core, so their moment and levels are left out. Its PAW file is pslibrary's, regenerated with an added f projector that was set by agreement with VASP."], "caution": "Some of these results are doubtful; see the notes after them.", "structure": {"cell": {"a": 6.975, "c": 4.144}, "sites": [["Er", "3f", 0.4179, 0, 0], ["Ag", "3g", 0.7489, 0, 0.5], ["Si", "1a", 0, 0, 0], ["Si", "2d", "1/3", "2/3", 0.5]], "relaxed_in": "r²SCAN", "starting_structure": "a calculated one from the Materials Project"}, "values": {"net_doping_per_cm3": [1e+18, 1e+19, 1e+20, 1e+21], "seebeck_coefficient_microvolt_per_K": {"300 K": [-15, -15, -13, 31], "600 K": [-15, -14, -10, 44], "900 K": [-7, -6, -1, 50]}, "seebeck_coefficient_with_scattering_by_density_of_states_microvolt_per_K": {"300 K": [-25, -25, -22, 25], "600 K": [-34, -34, -30, 20], "900 K": [-33, -33, -30, 7]}, "seebeck_coefficient_by_axis_microvolt_per_K": {"a": {"300 K": [-6, -6, -4, 35], "600 K": [1, 1, 6, 57], "900 K": [13, 13, 19, 68]}, "c": {"300 K": [-22, -21, -19, 27], "600 K": [-25, -25, -21, 33], "900 K": [-20, -20, -15, 35]}}, "conductivity_over_relaxation_time_1e18_per_ohm_m_s": {"300 K": [41, 41, 40, 45], "600 K": [45, 45, 44, 50], "900 K": [50, 50, 50, 56]}, "conductivity_over_relaxation_time_by_axis_1e18_per_ohm_m_s": {"a": {"300 K": [25, 25, 24, 31], "600 K": [27, 27, 27, 35], "900 K": [30, 30, 30, 39]}, "c": {"300 K": [74, 74, 71, 74], "600 K": [81, 80, 78, 82], "900 K": [89, 89, 88, 91]}}, "undoped_seebeck_coefficient_microvolt_per_K": {"300 K": -16, "600 K": -15, "900 K": -7}, "undoped_seebeck_coefficient_with_scattering_by_density_of_states_microvolt_per_K": {"300 K": -25, "600 K": -34, "900 K": -33}, "undoped_seebeck_coefficient_by_axis_microvolt_per_K": {"a": {"300 K": -6, "600 K": 1, "900 K": 13}, "c": {"300 K": -22, "600 K": -25, "900 K": -20}}, "undoped_conductivity_over_relaxation_time_1e18_per_ohm_m_s": {"300 K": 41, "600 K": 45, "900 K": 50}, "undoped_conductivity_over_relaxation_time_by_axis_1e18_per_ohm_m_s": {"a": {"300 K": 25, "600 K": 27, "900 K": 30}, "c": {"300 K": 74, "600 K": 81, "900 K": 89}}, "undoped_carriers_of_each_sign_per_cm3": {"300 K": 2.9e+20, "600 K": 3.5e+20, "900 K": 4.4e+20}, "fermi_level_below_the_valence_band_top_eV": {"300 K": [0.17, 0.17, 0.18, 0.31], "600 K": [0.17, 0.17, 0.18, 0.31], "900 K": [0.16, 0.16, 0.18, 0.3]}, "conductivity_mass_in_electron_masses": {"300 K": [0.56, 0.56, 0.58, 0.67], "600 K": [0.59, 0.59, 0.61, 0.68], "900 K": [0.64, 0.64, 0.65, 0.71]}, "seebeck_mass_in_electron_masses": {"300 K": [1.0, 1.0, 1.1, 1.6], "600 K": [1.2, 1.2, 1.2, 1.5], "900 K": [1.3, 1.3, 1.3, 1.5]}, "highest_power_factor_over_relaxation_time_1e10_W_per_m_K2_s": {"300 K": 4.3, "600 K": 9.8, "900 K": 14}, "doping_at_that_power_factor_per_cm3": {"300 K": 1e+21, "600 K": 1e+21, "900 K": 1e+21}, "seebeck_coefficient_at_that_power_factor_microvolt_per_K": {"300 K": 31, "600 K": 44, "900 K": 50}, "overlap_of_these_bands_eV": 0.32}, "ground_state": {"method": "r²SCAN", "program": "our DFT code", "energy_above_hull_meV_per_atom": 0, "magnetic_order_without_4f_moments": "none"}, "notes_on_the_results": {"notes": ["The undoped crystal's own electrons and holes change the coefficient by 10 μV/K or more up to 10²¹ per cm³ at 300 K, up to 10²¹ at 600 K and up to 10²¹ at 900 K, and the second set's often at heavier doping and lower temperature too. Those values, of which some even have their sign reversed, hang on the overlap, and on giving electrons and holes the same relaxation time. r²SCAN can close a real gap. In our DFT code and without spin–orbit coupling, HSE06 gives these bands no gap.", "The bands have an overlap of 0.32 eV, against an overlap of 0.31 eV without spin–orbit coupling. A narrow gap or an overlap can change much with the method, and these results with it. The 4f electrons of Er are held in the core. That leaves out their moments, which would scatter the carriers, and their levels, which may lie in the gap and trap them.", "Within 0.3 eV of their top, the valence bands have maxima at a point near k = (0, 0, 0.1) (2 valleys), at Γ (one valley, 0.04 eV lower) and at Γ (one valley, 0.07 eV lower). Here k is in the reciprocal axes of the conventional cell. Valleys with a barrier of under 15 meV between them count as one.", "If the real crystal has a gap, even HSE06 may leave it too narrow or closed, since the structure was relaxed without one, which can move the bonds that set it.", "The undoped values hang on the overlap, and the coefficient above all on the assumption that electrons and holes have the same relaxation time.", "The highest power factor is sought among the dopings of 10¹⁷ to 10²¹ per cm³ that give the coefficient the carriers' own sign, and leave the Fermi level within 0.5 eV of the overlap. At 300, 600 and 900 K it is still rising at one of those limits. At 300, 600 and 900 K its coefficient is under 100 μV/K in size, so the carriers' own conduction of heat would leave a poor thermoelectric.", "The remaining notes are on the crystal's structure and ground state.", "Learned potentials relaxed some other structures of this formula and put them higher, and DFT didn't calculate them, so one may still be lower."]}, "run_times": {"this_property": ["VASP, r²SCAN single point, 2 runs (9 atoms): 49 s (45 k-points, light settings) and 3.3 min (360 k-points) on 4 vCPUs (AMD EPYC).", "VASP, r²SCAN single point with band energies (9 atoms, 360 k-points, bands at 333 k-points): 7.9 min on 16 vCPUs (AMD EPYC).", "VASP, r²SCAN+SOC single point with band energies, 4 runs (9 atoms, 360 k-points): from 19 min (bands at 30 k-points) to 54 min (bands at 197 k-points) on 16 vCPUs, summing to 2.6 h.", "BoltzTraP2, band interpolation and Boltzmann transport (9 atoms, 22 bands, 532 irreducible k-points): 24 s on 4 vCPUs (Intel Xeon).", "BoltzTraP2, band interpolation and search for valleys (9 atoms, 22 bands, 532 irreducible k-points): 18 s on 4 vCPUs (Intel Xeon).", "Together these used 44 vCPU-hours."]}}